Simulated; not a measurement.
{"formula": "Ta2Ga3Al", "space_group": "C2/m", "property": "electric field gradients and quadrupole couplings", "method": {"name": "r²SCAN", "program": "dft", "known_error": "In our tests on 74 crystals, 83 quadrupole couplings of various elements lay typically 10% from the measured ones, and within 25% four times in five, though small ones can be far off."}, "notes": ["The gradients are for atoms at rest. Vzz is the tensor's principal value of largest size. A coupling is the size of eQVzz/h, for the isotope's tabulated quadrupole moment Q (Stone, IAEA, INDC(NDS)-0833, 2021). A site's number counts its element's sites in the structure's order.", "Spin–orbit coupling is left out, which can move the gradients at and beside Ta. In our tests it moved some heavy elements' by next to nothing, and Bi's in Bi₂Se₃ by over half."], "caution": "Some of these results are doubtful; see the notes after them.", "structure": {"cell": {"a": 12.27, "b": 3.787, "c": 10.62, "beta": 124.02}, "sites": [["Ta", "4i", 0.007, 0, 0.3675], ["Ta", "4i", 0.3122, 0, 0.6296], ["Ga", "4i", 0.0677, 0, 0.1419], ["Ga", "4i", 0.26, 0, 0.8595], ["Ga", "4i", 0.4057, 0, 0.1415], ["Al", "4i", 0.3619, 0, 0.398]], "relaxed_in": "r²SCAN", "starting_structure": "a calculated one from the Alexandria database"}, "values": {"sites": {"Ta1": {"Vzz_1e21_V_per_m2": 17.0, "asymmetry": 0.83, "isotope": "181Ta", "quadrupole_coupling_size_MHz": 1300, "highest_NQR_line_MHz": 258}, "Ta2": {"Vzz_1e21_V_per_m2": -7.3, "asymmetry": 0.73, "isotope": "181Ta", "quadrupole_coupling_size_MHz": 559, "highest_NQR_line_MHz": 113}, "Ga1": {"Vzz_1e21_V_per_m2": -8.41, "asymmetry": 0.66, "isotope": "69Ga", "quadrupole_coupling_size_MHz": 34.8, "highest_NQR_line_MHz": 18.6}, "Ga2": {"Vzz_1e21_V_per_m2": 11.1, "asymmetry": 0.8, "isotope": "69Ga", "quadrupole_coupling_size_MHz": 45.8, "highest_NQR_line_MHz": 25.2}, "Ga3": {"Vzz_1e21_V_per_m2": -8.39, "asymmetry": 0.8, "isotope": "69Ga", "quadrupole_coupling_size_MHz": 34.7, "highest_NQR_line_MHz": 19.1}, "Al": {"Vzz_1e21_V_per_m2": 2.71, "asymmetry": 0.12, "Vzz_axis": "at 81° to its shortest bond (to Ta)", "isotope": "27Al", "quadrupole_coupling_size_MHz": 9.61, "highest_NQR_line_MHz": 2.87}}}, "ground_state": {"method": "r²SCAN", "program": "dft", "energy_above_hull_meV_per_atom": 120, "magnetic_order": "none"}, "notes_on_the_results": {"notes": ["By Löwdin's projections, Al's p orbital along the axis of Vzz holds 0.65 electrons, and the two across it 0.79 each on average. These counts move charge from anions to cations, so they compare only between sites with like neighbours, and to about 0.03 electron. In our tests an imbalance of under 0.2 electron followed the gradient poorly.", "At Ta1, Ta2, Ga1, Ga2 and Ga3, a coarser mesh of k-points may change the gradient by up to a quarter, or by 0.04 × 10²¹ V/m² where it is small.", "Where the asymmetry is near 1, Vzz's sign and axis say little."]}, "run_times": {"this_property": ["r²SCAN single point with electric field gradients, 2 runs (12 atoms): 12 s (480 k-points) and 24 s (1,080 k-points) on 16 vCPUs (AMD EPYC).", "r²SCAN single point (12 atoms, 480 k-points): 22 s on 16 vCPUs (AMD EPYC).", "Together these used 15 vCPU-minutes."]}}